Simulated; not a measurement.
{"formula": "C11H15N3O6S", "space_group": "P2_1", "property": "band gap", "method": {"name": "HSE06, without phonons or spin–orbit coupling, but for the values that name the coupling", "program": "dft", "known_error": "In our tests on crystals of molecules or rare-gas atoms, HSE06's gap was 2 to 4.6 eV narrower than our G₀W₀'s and 3.8 narrower than one measured band gap, though 0.3 above one edge of absorption."}, "notes": ["Coordinates of k are in the reciprocal axes of the conventional cell."], "caution": "The crystal's structure or ground state is in some doubt; see the notes after the results.", "structure": {"cell": {"a": 5.277, "b": 7.062, "c": 17.137, "beta": 92.26}, "sites": [["C", "2a", 0.0337, -0.0226, 0.2354], ["C", "2a", 0.0345, 0.2858, 0.732], ["C", "2a", 0.1744, 0.6873, 0.538], ["C", "2a", 0.1935, 0.0899, 0.0475], ["C", "2a", 0.224, 0.2488, 0.2912], ["C", "2a", 0.2977, 0, 0.2038], ["C", "2a", 0.2876, 0.2838, 0.0744], ["C", "2a", 0.3462, 0.2144, 0.2125], ["C", "2a", 0.3567, 0.539, 0.5507], ["C", "2a", 0.4165, 0.878, 0.6344], ["C", "2a", 0.4453, 0.0647, 0.3982], ["H", "2a", -0.0112, 0.0764, 0.0526], ["H", "2a", 0.0538, 0.1846, 0.7803], ["H", "2a", 0.1102, 0.5167, 0.8093], ["H", "2a", 0.1211, 0.9727, 0.5637], ["H", "2a", 0.1448, 0.391, 0.2952], ["H", "2a", 0.22, 0.2979, 0.7065], ["H", "2a", 0.2068, 0.3904, 0.0351], ["H", "2a", 0.2224, 0.4615, 0.1638], ["H", "2a", 0.2819, 0.6593, 0.311], ["H", "2a", 0.2462, 0.0581, 0.9878], ["H", "2a", 0.3253, 0.4054, 0.5212], ["H", "2a", 0.3016, 0.9576, 0.3862], ["H", "2a", 0.4381, 0.9208, 0.2396], ["H", "2a", 0.4498, 0.7468, 0.7845], ["H", "2a", 0.4955, 0.2904, 0.0701], ["O", "2a", -0.019, 0.6782, 0.4955], ["O", "2a", 0.0305, 0.1156, 0.2979], ["O", "2a", 0.1316, 0.7233, 0.329], ["O", "2a", 0.2072, 0.7342, 0.097], ["O", "2a", 0.3903, 0.4153, 0.9047], ["O", "2a", 0.4371, 1.0214, 0.6754], ["N", "2a", 0.205, 0.3207, 0.1529], ["N", "2a", 0.2286, 0.8547, 0.5786], ["N", "2a", 0.4158, 0.2287, 0.3562], ["S", "2a", 0.3394, 0.9129, 0.1072]], "relaxed_in": "r²SCAN+rVV10", "starting_structure": "a measured one from the Crystallography Open Database"}, "values": {"band_gap_eV": 4.83, "gap_type": "indirect, but nearly direct", "valence_top_at": "zone-boundary point k = (0.5, 0, 0)", "conduction_bottom_at": "zone-boundary point k = (0.5, 0.5, 0)", "least_direct_gap_eV": 4.85, "least_direct_gap_at": "zone-boundary point k = (0.5, 0, 0)", "band_gap_with_spin_orbit_eV": 4.83}, "ground_state": {"method": "r²SCAN+rVV10", "program": "dft", "energy_above_hull_meV_per_atom": 230, "band_gap_eV": 3.95, "magnetic_order": "none"}, "notes_on_the_results": {"notes": ["Spin–orbit coupling doesn't change the gap in r²SCAN on this structure, and so is taken not to change HSE06's.", "The remaining notes are on the crystal's structure and ground state.", "The crystal's relaxation moved far from the starting structure."]}, "run_times": {"this_property": ["HSE06 single point with band energies (72 atoms, 12 k-points, bands at 6 k-points): 75 s on 16 vCPUs (Intel Xeon).", "r²SCAN single point, 2 runs (72 atoms): 19 s (16 k-points) and 34 s (70 k-points) on 16 vCPUs (Intel Xeon).", "r²SCAN single point with band energies, 3 runs (72 atoms, 16 k-points): from 21 s (bands at 8 k-points) to 29 s (bands at 50 k-points) on 16 vCPUs, summing to 75 s.", "r²SCAN+SOC single point with band energies (72 atoms, 16 k-points, with a search for the band edges over many further k-points): 5.7 min on 16 vCPUs (Intel Xeon).", "Together these used 2.4 vCPU-hours.", "Of these, the runs added for a study of the band edges with spin–orbit coupling (methods run: r²SCAN, r²SCAN+SOC) used 2.1 vCPU-hours.", "A calculation may also rest on runs that weren't added for it."]}}